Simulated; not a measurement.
{"formula": "Y2GeAt2", "space_group": "R-3m", "property": "relaxed structure and formation energy", "method": {"name": "r²SCAN+rVV10", "program": "our DFT code", "known_error": "On layered crystals in our tests, it missed measured formation enthalpies by 0.08 eV per atom and volumes by 1.9% on average."}, "notes": ["A learned potential took the relaxation's first steps, and DFT finished it. No distortion of lower symmetry was looked for, except any that an order of spins or orbitals brings, so the crystal may be unstable against one.", "The values with spin–orbit coupling rest on a further run, with no atom moved. All the others leave it out. In our tests on six compounds, our DFT code and VASP differed by 0.01 eV per atom on average in the coupling's effect on the formation energy. The states at the Fermi level that it has with the coupling are averaged over about 0.1 eV.", "The hull is built from a list of measured and predicted phases of these elements, in the same method. Most of those were relaxed by a learned potential and then loosely by DFT, which in a few left the potential's cell as it was.", "Nearly all the compounds of At from which the hull is built are copies of like elements' compounds, so a missing competing phase is likelier than usual.", "Spin–orbit coupling, left out unless a result names it, is strong in At. In our r²SCAN tests it raised four astatides' formation energies by 0.2 eV per At atom, lowered KAtF₄'s by as much, and narrowed the astatides' gaps by up to 0.9 eV.", "Astatine has no stable isotope, so this crystal is radioactive.", "With spin–orbit coupling a gap in r²SCAN+rVV10 is usually too narrow, so it needn't be nearer the real one than the gap without."], "caution": "Some of these results are doubtful; see the notes after them.", "values": {"formation_energy_eV_per_atom": -1.289, "energy_above_hull_meV_per_atom": 0, "band_gap_eV": 0.37, "gap_is_direct": false, "least_direct_gap_eV": 0.81, "density_g_per_cm3": 6.58, "volume_Å3_per_atom": 33.86, "magnetic_order": "none", "formation_energy_with_spin_orbit_eV_per_atom": -1.204, "band_gap_with_spin_orbit_eV": 0.0, "states_at_fermi_level_with_spin_orbit_per_eV_per_atom": 0.03, "dimensions_of_bonding": 2, "is_polar": false, "nearest_neighbours_Å": {"Y–Ge": 2.9, "Y–At": 3.24}, "neighbours": {"Y": "3 Ge at 2.90 Å and 3 At at 3.24 Å", "Ge": "6 Y at 2.90 Å [octahedron, angles 85 to 95°]", "At": "3 Y at 3.24 Å"}, "shortest_distances_of_other_pairs_Å": {"Y–Y": 3.93}, "lowest_mixture_of_other_formulas": [{"formula": "Y6Ge3At5", "space_group": "C2/m", "share_of_atoms": 0.7, "formation_energy_eV_per_atom": -1.223, "structure_is_by_analogy": true}, {"formula": "YAt3", "space_group": "R-3", "share_of_atoms": 0.2, "formation_energy_eV_per_atom": -1.338, "structure_is_by_analogy": true}, {"formula": "YGe", "space_group": "Cmcm", "share_of_atoms": 0.1, "formation_energy_eV_per_atom": -1.006, "structure_is_from": "the Materials Project"}], "energy_above_that_mixture_meV_per_atom": -65}, "structure": {"cell": {"a": 4.255, "c": 32.392}, "sites": [["Y", "6c", 0, 0, 0.3807], ["Ge", "3a", 0, 0, 0], ["At", "6c", 0, 0, 0.2207]], "relaxed_in": "r²SCAN+rVV10", "before_relaxation": {"source": "a guess, made by putting other elements into another crystal's structure, with its cell estimated from like compounds, by learned potentials and a fit to DFT's volumes", "space_group": "R-3m", "cell": {"a": 4.313, "c": 32.85}, "sites": [["Y", "6c", 0, 0, 0.3795], ["Ge", "3a", 0, 0, 0], ["At", "6c", 0, 0, 0.2207]]}}, "notes_on_the_results": {"notes": ["With a gap as narrow as this crystal's, r²SCAN+rVV10 can put the wrong valley lowest, as it does in Ge.", "The strongest bonds, judged by their lengths, form layers, and the shortest contact between those is At–At at 4.28 Å.", "The formation energy is relative to hcp Y (ferromagnetic in r²SCAN+rVV10, unlike the real metal; the moments lower that metal by about 40 meV per Y atom), diamond Ge and solid At₂ (a calculated form, as the solid has never been made).", "Another structure of this formula, one built by analogy with a form of La₂GeI₂, in space group P-3m1, lies 1 meV per atom above the crystal, which counts as a tie, and has nearly the same volume.", "The relaxed crystal is itself among the listed phases, one built by analogy with a form of Y₂GeI₂.", "No moments survive from a start with parallel spins.", "The band gap is indirect, from Γ to the zone-boundary point k = (0.5, 0, 0.5). The least direct gap lies at the zone-boundary point k = (0.5, 0, 0.5). Here k is in the reciprocal axes of the conventional cell.", "With spin–orbit coupling it has no gap, as the valence and conduction bands touch.", "In r²SCAN+rVV10, a gap as narrow as this crystal's is often half the real one, or less."]}, "run_times": {"relaxation_and_ground_state": ["The learned potential PET-MAD, first guess at the structure, which DFT may not use (5 atoms): 11 s on 4 vCPUs (AMD EPYC).", "Our DFT code, r²SCAN+rVV10 single point, 3 runs (5 atoms): from 14 s (100 k-points) to 28 s (64 k-points, spin-polarised) on 4 vCPUs (Intel Xeon), summing to 65 s.", "Our DFT code, r²SCAN+rVV10 relaxation (5 atoms, 98 k-points, 18 steps): 5.5 min on 4 vCPUs (Intel Xeon).", "Our DFT code, r²SCAN+rVV10 relaxation (5 atoms, 338 k-points, 9 steps): 75 s on 16 vCPUs (Intel Xeon).", "Our DFT code, r²SCAN+rVV10 single point with band energies, 2 runs (5 atoms, 169 k-points): 14 s (bands at 8 k-points) and 23 s (bands at 89 k-points) on 4 vCPUs (Intel Xeon).", "Our DFT code, r²SCAN+rVV10+SOC single point with band energies (5 atoms, 100 k-points, bands at 8 k-points): 63 s on 4 vCPUs (Intel Xeon).", "Our DFT code, r²SCAN+rVV10+SOC single point with density of states (5 atoms, 121 k-points, 968-point k-mesh for the density of states): 98 s on 16 vCPUs (Intel Xeon).", "Together these used 80 vCPU-minutes."]}}